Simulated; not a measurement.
{"formula": "Mn2RuPt9", "space_group": "P4/mmm", "property": "magnetic ground state among collinear orders", "method": {"name": "r²SCAN", "program": "dft", "known_error": "On metals of V to Ni other than oxides and halides in our tests, it told rightly whether a magnet has a net moment or is an antiferromagnet in 82 of 96, made strong magnets' net moments 14% too large on average, and gave moments to 13 of 22 that have no magnetic order. Its competing phases and elements may have used any of our builds. Put on one zero, their energies agreed within 0.13 meV per atom in nine of ten, but about one magnetic run in fifty ended in another state."}, "notes": ["The moments are spins alone, and a site's is that within a sphere whose radius is about 0.4 of its atom's shortest bond.", "A label such as Pt1 counts that element's sites, in the structure's order.", "The values with spin–orbit coupling rest on a further run, with no atom moved and the spins started along c. All the others leave it out.", "The polarisation is averaged over about 0.1 eV.", "Moments that are too large can reverse the polarisation's sign, as they do in iron.", "In our tests r²SCAN made most magnetic metals' net moments too large, a few by over half. A weak moment can be several times too large, and even a large one may not be real.", "The magnetic orders were compared without spin–orbit coupling, which is strong on Ru, and can change which is lowest."], "caution": "Some of these results are doubtful; see the notes after them.", "values": {"magnetic_order": "ferromagnetic", "kind_of_order_is_decided_in_this_method": true, "net_moment_μB_per_formula_unit": 13.63, "magnetisation_T": 0.88, "site_moments_μB": {"Mn": 4.13, "Ru": 2.2, "Pt1": 0.45, "Pt2": 0.28, "Pt3": 0.31, "Pt4": 0.41}, "spin_polarisation_at_fermi_level_percent": 5, "with_spin_orbit": {"sizes_of_spin_moments_μB": {"Mn": 4.11, "Ru": 2.05, "Pt": {"from": 0.25, "to": 0.39}}, "net_spin_moment_μB_per_formula_unit": 13.1}, "without_it_on_the_same_k_points": {"sizes_of_spin_moments_μB": {"Mn": 4.13, "Ru": 2.16, "Pt": {"from": 0.25, "to": 0.42}}, "net_spin_moment_μB_per_formula_unit": 13.34}, "list_of_orders": [{"order": "parallel spins", "energy_meV_per_magnetic_atom": 0}, {"order": "spins opposed in none of the Mn–Mn pairs at 3.87 Å, all at 3.91 Å and none of the Mn–Ru pairs at 3.97 Å", "energy_meV_per_magnetic_atom": 10.4}, {"order": "spins opposed in all of the Mn–Mn pairs at 3.87 Å, none at 3.91 Å and all of the Mn–Ru pairs at 3.97 Å", "energy_meV_per_magnetic_atom": 18.8}, {"order": "Mn opposed to Ru (spins opposed in none of the Mn–Mn pairs at 3.87 Å, none at 3.91 Å and all of the Mn–Ru pairs at 3.97 Å)", "energy_meV_per_magnetic_atom": 43}]}, "structure": {"cell": {"a": 3.918, "c": 11.787}, "sites": [["Mn", "2g", 0, 0, 0.3362], ["Ru", "1a", 0, 0, 0], ["Pt", "1c", 0.5, 0.5, 0], ["Pt", "2e", 0, 0.5, 0.5], ["Pt", "2h", 0.5, 0.5, 0.3338], ["Pt", "4i", 0, 0.5, 0.1669]], "relaxed_in": "r²SCAN", "starting_structure": "a calculated one from the Alexandria database"}, "ground_state": {"method": "r²SCAN", "program": "dft", "energy_above_hull_meV_per_atom": 24}, "notes_on_the_results": {"notes": ["By their coarse meshes of k-points, the list's energies can be several meV off.", "This is the lowest state found from 14 collinear starts. The list's distances and energies, per Mn or Ru atom, are from rougher runs with fewer k-points, on the structure relaxed from parallel spins. With the two compared states relaxed and with the full k-points, the best other state lies 5.6 meV per Mn or Ru atom higher. The list leaves out further states, from +19.3 up."]}}